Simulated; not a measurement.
{"formula": "LaMg5Ag2", "space_group": "Immm", "property": "optical response and colour of a metal", "method": {"name": "r²SCAN", "program": "dft", "known_error": "In our tests on 21 metals, its reflectance near 633 nm missed the measured one by 4 percentage points in the median, but by 19 to 28 in copper, TiN and AuAl₂, and in an earlier test by 38 in VN."}, "notes": ["The spectrum is that of independent particles, without local fields or spin–orbit coupling. The free electrons' damping isn't calculated, but taken as 0.1 eV. The transitions between bands are smeared by 0.1 eV, and their lifetimes, which would smooth peaks and dips, are left out.", "A reflectance is a flat surface's at normal incidence, and the colour is that of its mirror reflection in daylight. They and ε are means over polarisations. The film is free-standing and has that mean ε, and the sunlight is AM1.5G. The sphere is far smaller than the wavelength, and a value for a range is a mean over photon energy.", "r²SCAN puts the filled d bands of Ag too high, so any transitions from them begin too low, in a true metal by some tenths of an eV. r²SCAN misplaces the f levels of La, so the transitions from or to them are unreliable.", "The lowest plasmon is taken as the first energy at which ε₁ rises through zero with an ε₂ under 2, or under 5 if that zero is sharp. The strongest peak of energy loss can lie far higher. Over 8 eV ε₁ often grazes zero, so the plasmon can be many eV wide, and another zero could have counted. Its energy hasn't been tested against measurement."], "structure": {"cell": {"a": 4.253, "b": 8.312, "c": 10.667}, "sites": [["La", "2a", 0, 0, 0], ["Mg", "2d", 0.5, 0, 0.5], ["Mg", "8l", 0, 0.1897, 0.3473], ["Ag", "4j", 0.5, 0, 0.241]], "relaxed_in": "r²SCAN", "starting_structure": "a calculated one from the Alexandria database"}, "values": {"unscreened_plasma_energy_of_free_electrons_eV": 5.12, "least_unscreened_plasma_energy_over_polarisations_eV": 4.44, "polarisation_of_plasmon_and_onset": "along a", "lowest_plasmon_eV": 10.25, "interband_onset_eV": null, "reflectance_percent": {"450 nm": 59, "550 nm": 68, "633 nm": 75, "650 nm": 76}, "permittivity_at_633_nm": {"ε1": -15, "ε2": 12}, "interband_ε2": {"0.5 eV": 83, "0.75 eV": 50, "1 eV": 28, "1.25 eV": 26, "1.5 eV": 22, "2 eV": 11, "3 eV": 8.3, "5 eV": 2.1}, "plasmonic_quality_−ε1/ε2_at_633_nm": 1.2, "colour_CIELAB": {"L*": 86, "a*": 4, "b*": 8, "C*": 9}, "sunlight_absorbed_by_an_opaque_piece_percent": 28, "daylight_through_a_10_nm_film_percent": 35, "width_of_hyperbolic_range_eV": 0.0, "absorption_of_a_small_sphere_in_water_um2_per_um3": {"400 to 700 nm": 22, "700 to 1350 nm": 4.0}, "mean_interband_ε2_from_800_to_2500_nm": 37}, "ground_state": {"method": "r²SCAN", "program": "dft", "energy_above_hull_meV_per_atom": 18, "magnetic_order": "none"}, "notes_on_the_results": {"notes": ["The free electrons' plasma energy is 5.12 eV (5.6 along a, 4.4 along b and 5.3 along c). The plasmon is given for light polarised along a, where the crystal conducts best. With the transitions between bands, the lowest plasmon lies at 10.25 eV, where that polarisation's ε₁ rises through zero and ε₂, with the free electrons' part, is 0.50.", "For light polarised along a, the ε₂ of the transitions between bands is already over 1 at 0.3 eV, the lowest energy that is looked at, so no onset is given. A clear window, in which it stays under 1 just above the plasmon, is looked for only where the plasmon lies under 5 eV.", "At 633 nm, depending on the polarisation, it reflects 78% along a, 71% along b and 77% along c, a contrast of 7 points.", "The absorption of a small sphere of it in water has no strong, clear peak between 0.5 and 5 eV, but rises to 245 μm² per μm³ by 5 eV. The sphere's plasmon needs ε₁ near −3.5 and a small ε₂."]}, "run_times": {"this_property": ["r²SCAN single point with independent-particle optics (8 atoms, 320 k-points, 65 empty bands): 26 min on 4 vCPUs (AMD EPYC)."]}}